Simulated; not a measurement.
{"formula": "LiAgI2", "space_group": "P3m1", "property": "relaxed structure and formation energy", "method": {"name": "r²SCAN+rVV10", "program": "our DFT code"}, "notes": ["A learned potential took the relaxation's first steps, and DFT finished it. No distortion of lower symmetry was looked for, except any that an order of spins or orbitals brings, so the crystal may be unstable against one.", "The values with spin–orbit coupling rest on a further run, with no atom moved. All the others leave it out. In our tests on six compounds, our DFT code and VASP differed by 0.01 eV per atom on average in the coupling's effect on the formation energy.", "The hull is built from a list of measured and predicted phases of these elements, in the same method. Most of those were relaxed by a learned potential and then loosely by DFT, which in a few left the potential's cell as it was.", "In our tests the cohesive energies of 22 transition metals missed by 0.4 eV per atom on average, and a compound carries its elements' errors in proportion.", "A label such as I1 counts that element's sites, in the structure's order.", "The formation energy is relative to bcc Li, fcc Ag and solid I₂.", "Our list of phases has no other structure of this formula, so none was compared.", "r²SCAN+rVV10 puts Cu's and Ag's filled d levels too high, so such a compound's gap is typically 1 to 2 eV too narrow, and can close.", "With spin–orbit coupling a gap in r²SCAN+rVV10 is usually too narrow, so it needn't be nearer the real one than the gap without."], "structure": {"cell": {"a": 4.559, "c": 7.412}, "sites": [["Li", "1a", 0, 0, 0], ["Ag", "1b", "1/3", "2/3", 0.4886], ["I", "1a", 0, 0, 0.6278], ["I", "1b", "1/3", "2/3", 0.1089]], "relaxed_in": "r²SCAN+rVV10", "before_relaxation": {"source": "a calculated one, made by putting other elements into a structure from the Materials Project or the Crystallography Open Database and relaxing it with the learned potential PET-OMat", "space_group": "P3m1", "cell": {"a": 4.654, "c": 7.513}, "sites": [["Li", "1a", 0, 0, 0], ["Ag", "1b", "1/3", "2/3", 0.491], ["I", "1a", 0, 0, 0.6246], ["I", "1b", "1/3", "2/3", 0.1096]]}}, "values": {"formation_energy_eV_per_atom": -0.802, "energy_above_hull_meV_per_atom": 15, "cohesive_energy_eV_per_atom": 2.73, "band_gap_eV": 2.65, "gap_is_direct": true, "least_direct_gap_eV": 2.65, "density_g_per_cm3": 4.59, "volume_Å3_per_atom": 33.35, "magnetic_order": "none", "formation_energy_with_spin_orbit_eV_per_atom": -0.787, "band_gap_with_spin_orbit_eV": 2.43, "least_direct_gap_with_spin_orbit_eV": 2.43, "dimensions_of_bonding": 3, "is_polar": true, "nearest_neighbours_Å": {"Li–I": 2.75, "Ag–I": 2.81}, "neighbours": {"Li": "4 I (3 at 2.75 and 1 at 2.76 Å) [LiI₄ tetrahedron]", "Ag": "4 I (1 at 2.81 and 3 at 2.83 Å) [AgI₄ tetrahedron]", "I1": "1 Li at 2.76 Å and 3 Ag at 2.83 Å", "I2": "3 Li at 2.75 Å and 1 Ag at 2.81 Å"}, "lowest_mixture_of_other_formulas": [{"formula": "AgI", "space_group": "P6_3mc", "share_of_atoms": 0.5, "formation_energy_eV_per_atom": -0.269, "structure_is_from": "the Materials Project"}, {"formula": "LiI", "space_group": "Fm-3m", "share_of_atoms": 0.5, "formation_energy_eV_per_atom": -1.365, "structure_is_from": "the Materials Project"}], "energy_above_that_mixture_meV_per_atom": 15}, "notes_on_the_results": {"notes": ["Through its 4 I, Li shares corners with 6 Li (Li–I–Li 112°) and 6 Ag. Through its 4 I, Ag shares corners with 6 Li and 6 Ag (Ag–I–Ag 107°).", "The relaxed crystal is itself among the listed phases, one from OQMD.", "No moments survive from a start with parallel spins.", "The band gap is direct, at Γ."], "on_the_method": {"known_error": "On compounds with a large volume per atom in our tests, it missed measured formation enthalpies by 0.06 eV per atom and volumes by 1.7% on average. Its competing phases and elements may have used any of our builds. Put on one zero, their energies agreed within 0.13 meV per atom in nine of ten, but about one magnetic run in fifty ended in another state."}}, "run_times": {"relaxation_and_ground_state": ["The learned potential PET-MAD, first guess at the structure, which DFT may not use (4 atoms): 15 s on 4 vCPUs (Intel Xeon).", "Our DFT code, r²SCAN+rVV10 single point, 3 runs (4 atoms): from 6 s (75 k-points) to 8 s (320 k-points) on 4 vCPUs (AMD EPYC), summing to 22 s.", "Our DFT code, r²SCAN+rVV10 relaxation (4 atoms, 75 k-points, 5 steps): 9 s on 4 vCPUs (AMD EPYC).", "Our DFT code, r²SCAN+rVV10 single point with band energies, 2 runs (4 atoms, 75 k-points): 6 s (bands at 7 k-points) and 9 s (bands at 68 k-points) on 4 vCPUs (AMD EPYC).", "Our DFT code, r²SCAN+rVV10+SOC single point with band energies (4 atoms, 75 k-points, bands at 7 k-points): 9 s on 4 vCPUs (AMD EPYC).", "Our DFT code, r²SCAN+rVV10+SOC single point with band energies (4 atoms, 75 k-points, with a search for the band edges over many further k-points): 6 s on 16 vCPUs (AMD EPYC).", "Together these used 6.3 vCPU-minutes."]}}